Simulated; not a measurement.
{"formula": "Rb3Pm3ZrS8", "space_group": "R-3m", "property": "band gap", "method": {"name": "HSE06, without phonons or spin–orbit coupling", "program": "our DFT code", "known_error": "In our tests on six semiconductors with 4f electrons in the core, HSE06's gap was narrower than the measured one, mostly an edge of absorption, by 0.35 eV on average and by up to 0.6."}, "notes": ["Real 4f levels can lie within the gap, and absorb light below it.", "The remaining notes are on the crystal's structure and ground state.", "Pm is calculated as trivalent, with its 4f electrons held in the core, so their moment and levels are left out. Its PAW file is pslibrary's, regenerated with an added f projector that was set by agreement with VASP."], "values": {"band_gap_eV": 2.72, "gap_type": "direct", "valence_top_at": "Γ", "conduction_bottom_at": "Γ", "least_direct_gap_eV": 2.72}, "structure": {"cell": {"a": 8.103, "c": 23.223}, "sites": [["Rb", "9d", 0.5, 0, 0.5], ["Pm", "9e", 0.5, 0, 0], ["Zr", "3a", 0, 0, 0], ["S", "6c", 0, 0, 0.2671], ["S", "18h", 0.1547, 0.8453, 0.0625]], "relaxed_in": "r²SCAN+rVV10", "starting_structure": "a calculated one from the Alexandria database"}, "ground_state": {"method": "r²SCAN+rVV10", "program": "our DFT code", "energy_above_hull_meV_per_atom": 18, "band_gap_eV": 2.14, "magnetic_order_without_4f_moments": "none"}, "run_times": {"this_property": ["Our DFT code, HSE06 single point with band energies (15 atoms, 25 k-points, bands at 3 k-points): 97 s on 16 vCPUs (Intel Xeon)."]}}